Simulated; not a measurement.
{"series": "The residual resistivity of metals with Zn on sites of the host, about 3 for each 100 of all the crystal's sites", "what_changes": "the host", "about": "These values are gathered from the members' own records, and the series may have further members that aren't given here. A pair of members is compared in the methods that have both. The methods disagree on it if two put it in opposite orders, each by more than any stated margin, and it's otherwise too close to tell if one is within that margin. Signs are counted likewise. A percentage is null where the mean size is within the margin. Agreement between methods doesn't show that they're right.", "quantities": [{"quantity": "the residual resistivity, in µΩ·cm", "methods_and_checks": ["The Kubo–Greenwood formula on plane-wave DFT in VASP, with our own extrapolation from an added scattering rate η to none, in three random supercells of about 200 sites, with their atoms at rest after relaxations by a learned potential and then PBEsol. The cells' scatter leaves a value unsure by several per cent or more, in all the methods alike, so close members' order is unsure. We didn't calculate whether a crystal would hold so much disorder. We compared about 680 of our results with about 3 defects for each 100 sites, in PBEsol, with the dilute limit by another method and program, which they needn't match exactly. In hosts with ample carriers, about 530 defects with no spin gave a median of 0.99 times that limit, with four fifths between 0.78 and 1.22 times, and all between 0.3 and 2.5. Another 70 weak scatterers, whose limit is under 5 µΩ·cm, gave 0.8 to 2.3 times, and 34 that were run with spin 0.2 to 1.9. In semimetals and other hosts with few carriers, 46 gave 0.1 to 3.3 times. That leaves out the cases that we call unresolved and ten whose guests lay in another place, and no larger amount was compared. The functionals share these errors, so their spread is no bound on them. This method narrowly passed its lab check on crystals. r²SCAN (or PBEsol, for three with moments) was off by a factor of 1.32 on average, where our limit for passing is 1.35, against the measured residual resistivities of 21 crystals with 2 to 26% of vacancies or solutes. It gave 0.6 to 1.3 times the measured value, but 3.5 times for one nitride whose perfect crystal is unstable. It put in the right order all ten pairs that differ only in amount, and whose measured values differ by over 20%. None had interstitials or exchanged atoms, and none was of NiAl, TiN, Ru, Mo, Rh or Ir."], "members": [{"member": "Ir (fcc), with 2.9 for each 100 of all its sites", "r²SCAN": 11.2, "PBEsol": 11.3, "LDA": 11.2}, {"member": "Mo (bcc), with 3.0 for each 100 of all its sites", "r²SCAN": 18.7, "PBEsol": 18.9, "LDA": 19.1}, {"member": "Rh (fcc), with 2.9 for each 100 of all its sites", "r²SCAN": 8.9, "PBEsol": 9.2, "LDA": 9.1}, {"member": "Ru (hcp), with 3.1 for each 100 of all its sites", "r²SCAN": 17.3, "PBEsol": 17.4, "LDA": 17.2}, {"member": "Ta (bcc), with 3.0 for each 100 of all its sites", "r²SCAN": 15.3, "PBEsol": 15.4, "LDA": 15.4}, {"member": "W (bcc), with 3.0 for each 100 of all its sites", "note": "Spin–orbit coupling, which these values lack, raised the resistivity of a lone defect of their sort by 35% in our other runs.", "r²SCAN": 25.8, "PBEsol": 24.3, "LDA": 23.2}], "agreement": {"margin": 2.0, "all methods": {"on_each_member's_sign": {"agree": 6, "disagree": 0}, "on_each_pair's_order": {"agree": 13, "disagree": 0, "too_close_to_tell": 2}}, "PBEsol against r²SCAN": {"on_each_member's_sign": {"agree": 6, "disagree": 0}, "on_each_pair's_order": {"agree": 13, "disagree": 0, "too_close_to_tell": 2}, "mean_difference": -0.117, "mean_absolute_difference_as_percent_of_the_mean_size": 2.4, "mean_absolute_difference_in_changes_between_members_as_percent_of_their_mean_size": 8.5}, "LDA against r²SCAN": {"on_each_member's_sign": {"agree": 6, "disagree": 0}, "on_each_pair's_order": {"agree": 13, "disagree": 0, "too_close_to_tell": 2}, "mean_difference": -0.333, "mean_absolute_difference_as_percent_of_the_mean_size": 3.5, "mean_absolute_difference_in_changes_between_members_as_percent_of_their_mean_size": 14.7}}}]}